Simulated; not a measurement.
{"title": "On fluorinated α-Al₂O₃(0001), with 10.2 F per nm², GaCl₃ hands one Cl to one Al atom, and leaves with one of the surface's halogen atoms", "sort": "barrier of a ligand exchange", "process": "A model of a step in thermal atomic layer etching. Materials and reagents are varied systematically, so this pair needn't be a known or workable etch.", "equation": "F* + GaCl₃ → Cl* + GaFCl₂", "notation": "A star marks what is bound to the surface. Each gas is the one written molecule, though some would condense or form dimers, as those of Al and Ga do strongly.", "surface": "fluorinated α-Al₂O₃(0001), with 10.2 F per nm². The reacting atom is one of the top Al atoms, chosen for its bonds to F. It starts with 2 O and 2 F as neighbours, of which 1 F is terminal. Only paths that hand the ligand to that atom were searched.", "series": [{"series": "On fluorides and fluorinated surfaces, GaCl₃ hands one Cl to a metal atom, and leaves with one of the surface's halogen atoms", "what_changes": "the surface", "here": "fluorinated α-Al₂O₃(0001), with 10.2 F per nm²"}, {"series": "On surfaces of Al₂O₃ that end in a halide, GaCl₃ hands one Cl to a metal atom, and leaves with one of the surface's halogen atoms", "what_changes": "the face or the site", "here": "fluorinated α-Al₂O₃(0001), with 10.2 F per nm²"}, {"series": "On fluorinated α-Al₂O₃(0001), with 10.2 F per nm², a reagent hands one Cl to one Al atom, and leaves with one of the surface's halogen atoms", "what_changes": "the reagent", "here": "GaCl₃"}, {"series": "On fluorinated α-Al₂O₃(0001), with 10.2 F per nm², MCl₃ hands one Cl to one Al atom, and leaves with one of the surface's halogen atoms", "what_changes": "the central atom M", "here": "Ga"}, {"series": "On fluorinated α-Al₂O₃(0001), with 10.2 F per nm², GaL₃ hands one L to one Al atom, and leaves with one of the surface's halogen atoms", "what_changes": "the ligand L", "here": "Cl"}], "method": {"slab": "The slab was cut from the bulk crystal, with 4 Al–O₃–Al layers, of which the lowest is held. Some of the top layer's O were each exchanged for two F, at places that were sought with the learned potential PET-MAD and ranked in r²SCAN+rVV10. Its back has the same ending, which is held too. For this record DFT relaxed all but the 42 held atoms of the slab's 154 (Al₅₆O₇₀F₂₈), in a periodic cell of 12.58 by 12.58 Å at 120° (1.37 nm²) that is 30 Å high.", "dft": "Plane-wave PAW DFT, with a cutoff of 570 eV (around which the plane waves fade out), the Γ point alone, Gaussian smearing of 0.02 eV and a dipole correction. Each gas is one molecule in a box, at the same cutoff. Structures were converged on r²SCAN+rVV10's own forces, to 0.03 eV/Å unless a doubt says otherwise, by our optimiser, in which a learned potential only chooses the next point. Each energy is then a single point with a search for lower electronic states, magnetic ones included. The values in HSE06-D3(BJ), rev-vdW-DF2, RPBE and ωB97M-V are such single points on r²SCAN+rVV10's structures, and not those methods' own minima or saddles. RPBE has no dispersion term, so can put a state that dispersion binds, as it does a large adsorbed molecule, far too high.", "search": "Paths were searched with the potential PET-MAD (PET-MAD-S 1.6, learned from r²SCAN without spin), with D3(BJ) added. From 45 choices of reacting atoms it relaxed 224 poses with the bonds half made, tried to climb from 39 of them to saddles, and drove the bonds from 20 other starts, and found 28 paths, repeats included. The choices were of these sorts: Ga goes to a terminal F of the same Al atom; Ga goes to a terminal F that isn't bonded to that Al atom; Ga goes to a bridging F of the same Al atom; Ga goes to a bridging F that isn't bonded to that Al atom. 4 of the lowest paths were then tried in the DFT run that gave the path that was first chosen. Each saddle has a negative curvature in DFT, and was followed down on both sides. A lower path, or another reaction altogether, may exist. Any barrier between the gas and the path's start wasn't searched for in DFT. Where a path's products lie above its saddle, it was ranked mostly by their energy in the potential. The potential also searched for deeper bound states, from about 30 starts in which the ligand had already passed. In r²SCAN+rVV10, none had a rise to the products over 0.1 eV above the path's largest.", "zero_point_terms": "They are harmonic, from the vibrations of 9 atoms at and around the reacting bonds, with all the others held.", "warnings": "The optimiser's points go through the program's interface for dynamics, which can warn of a trajectory's energy whenever the search jumps to an unrelated structure. A real change of electronic state at a given structure shows against its single point, and is then listed as a doubt."}, "known_errors": ["This sort missed our check against the temperatures at which chlorosilanes begin to exchange Cl for F on fluoride powders, which tests only an order. Over 14 cases, the path's highest point over the free reagent in r²SCAN+rVV10 put 16 of 22 like pairs (73%) in the measured order, where the mark was 75% and chance gives 50%. No other reagent or sort of surface was tested. Si(CH₃)₄, which doesn't react, lay above SiCl₄ on 5 of the 5 fluorides that have both values, where the mark was 5 of 6. No single step's measured barrier was found.", "A search with twice the effort and another seed led DFT to a highest saddle or a product over 0.1 eV lower in 8 of 28 repeated cases (by up to 1.19 eV), and to another sort of outcome in 3. On bare oxides alone, it found a lower one in 4 of 7. A finer k-mesh changed 14 cases' energies by 0.003 eV on average (0.4% of their mean size), and by at most 0.01.", "Molecules and crystals passed our check of the changes between like cases, against measured or tabulated enthalpies, which include the vibrations that these energies lack. r²SCAN+rVV10's mean errors, with their shares of the enthalpies' mean size, were 0.17 eV (5%) for 19 sublimations of halides, 0.10 eV (9%) for 13 gaseous dimers and adducts, 0.31 eV (33%) for 9 gas reactions that each exchange two to four F for Cl (half of it from InF₃ alone) and 0.33 eV (35%) for 4 reactions that form gaseous acetylacetonates. In the first two groups its values mostly lie above the enthalpies. On r²SCAN+rVV10's structures the four shares were 4, 8, 50 and 52% in HSE06-D3(BJ); 11, 10, 39 and 46% in rev-vdW-DF2; 43, 42, 41 and 53% in RPBE; 4, 5, 35 and 24% in ωB97M-V.", "Energies are electronic ones, extrapolated to no smearing, with no zero-point, thermal or entropy terms and no spin–orbit coupling. They hold for this slab and coverage, and the slab's size wasn't varied for this case."], "reacting_bonds": {"site_and_mechanism": "Ga goes to a terminal F of the same Al atom", "bonds_to_form": ["Cl156–Al144", "Ga155–F153"], "bonds_to_break": ["Ga155–Cl156"], "bonds_free_to_break_or_stay": ["F153–Al144"]}, "outcome": "One saddle was found on the path. The step's largest rise is from the path's end to the products apart. ", "values": [{"quantity": "barrier", "definition": "The energy of the saddle less that of the path's start.", "eV": {"r²SCAN+rVV10": 0.26, "HSE06-D3(BJ)": 0.3, "rev-vdW-DF2": 0.3, "RPBE": 0.42, "ωB97M-V": 0.23}, "agreement": "The slab's 4 methods with dispersion span 0.07 eV, or 27% of r²SCAN+rVV10's value.", "zero_point_term_to_add_eV": {"r²SCAN+rVV10": -0.01}}, {"quantity": "saddle's energy from the gas", "definition": "The energy of the saddle less that of the reactants apart. It's negative where the saddle lies below the gas's level.", "eV": {"r²SCAN+rVV10": -0.9, "HSE06-D3(BJ)": -0.86, "rev-vdW-DF2": -0.6, "RPBE": 0.28, "ωB97M-V": -0.89}, "agreement": "The slab's 4 methods with dispersion agree on the sign, and span 0.30 eV, or 33% of r²SCAN+rVV10's value. RPBE, without dispersion, has the opposite sign to r²SCAN+rVV10.", "zero_point_term_to_add_eV": {"r²SCAN+rVV10": 0.02}}, {"quantity": "reverse barrier", "definition": "The energy of the saddle less that of the path's end.", "eV": {"r²SCAN+rVV10": 0.29, "HSE06-D3(BJ)": 0.29, "rev-vdW-DF2": 0.21, "RPBE": 0.19, "ωB97M-V": 0.28}, "agreement": "The slab's 4 methods with dispersion span 0.08 eV, or 28% of r²SCAN+rVV10's value.", "zero_point_term_to_add_eV": {"r²SCAN+rVV10": -0.01}}, {"quantity": "largest rise", "definition": "Each method's own largest rise from one state to a later one, between the reactants and the products, among the states that it calculated. In r²SCAN+rVV10 it's from the path's end to the products apart.", "eV": {"r²SCAN+rVV10": 1.74, "HSE06-D3(BJ)": 1.67, "rev-vdW-DF2": 1.45, "RPBE": 0.72, "ωB97M-V": 1.71}, "agreement": "The slab's 4 methods with dispersion span 0.29 eV, or 17% of r²SCAN+rVV10's value.", "zero_point_term_to_add_eV": {"r²SCAN+rVV10": -0.03}}, {"quantity": "adsorption energy", "definition": "The energy of the path's start less that of the reactants apart. It's negative where the gas binds. That state is a chemically bound adduct, with Ga155–F153 formed. Only places near the reacting sites were searched.", "eV": {"r²SCAN+rVV10": -1.16, "HSE06-D3(BJ)": -1.16, "rev-vdW-DF2": -0.9, "RPBE": -0.14, "ωB97M-V": -1.12}, "agreement": "The slab's 4 methods with dispersion agree on the sign, and span 0.26 eV, or 22% of r²SCAN+rVV10's value. RPBE, without dispersion, has the same sign as r²SCAN+rVV10.", "zero_point_term_to_add_eV": {"r²SCAN+rVV10": 0.02}}, {"quantity": "reaction energy", "definition": "The energy of the products apart less that of the reactants apart. It's negative where the step releases energy. The surface after was relaxed from this path's end, and may not be in its lowest form.", "eV": {"r²SCAN+rVV10": 0.55, "HSE06-D3(BJ)": 0.51, "rev-vdW-DF2": 0.55, "RPBE": 0.58, "ωB97M-V": 0.54}, "agreement": "The slab's 4 methods with dispersion agree on the sign, and span 0.04 eV, or 7% of r²SCAN+rVV10's value. RPBE, without dispersion, has the same sign as r²SCAN+rVV10.", "zero_point_term_to_add_eV": {"r²SCAN+rVV10": -0.01}}, {"quantity": "reaction energy before anything leaves", "definition": "The energy of the path's end less that of the reactants apart.", "eV": {"r²SCAN+rVV10": -1.18, "HSE06-D3(BJ)": -1.15, "rev-vdW-DF2": -0.81, "RPBE": 0.09, "ωB97M-V": -1.17}, "agreement": "The slab's 4 methods with dispersion agree on the sign, and span 0.37 eV, or 31% of r²SCAN+rVV10's value. RPBE, without dispersion, has the opposite sign to r²SCAN+rVV10.", "zero_point_term_to_add_eV": {"r²SCAN+rVV10": 0.02}}, {"quantity": "desorption energy of what leaves", "definition": "The energy of the products apart less that of the path's end. It includes the surface's relaxation afterwards, and no barrier to it was searched for.", "eV": {"r²SCAN+rVV10": 1.74, "HSE06-D3(BJ)": 1.66, "rev-vdW-DF2": 1.36, "RPBE": 0.49, "ωB97M-V": 1.71}, "agreement": "The slab's 4 methods with dispersion agree on the sign, and span 0.38 eV, or 22% of r²SCAN+rVV10's value. RPBE, without dispersion, has the same sign as r²SCAN+rVV10.", "zero_point_term_to_add_eV": {"r²SCAN+rVV10": -0.03}}], "rate_constants": {"about": "log₁₀ of rates in s⁻¹ over one saddle at one site, by harmonic transition-state theory. Each takes its method's energies, and r²SCAN+rVV10's quantum vibrations of the atoms that the zero-point terms cover, with those under 50 cm⁻¹ raised to that. The spread is that of the methods with dispersion. It isn't the whole error, since tunnelling, other paths, anharmonic motion and the other atoms' entropy are left out. None is given where a barrier is too low for the theory, or from a molecule that the method binds by under 3kT. They haven't been checked against measurements, and aren't rates of growth or etching.", "tables": [{"of": "From the path's start over the saddle. The molecule can desorb instead, so this doesn't rank gases by how readily they react. The products lie above this saddle, so the whole step can be far slower.", "rates": [{"celsius": 150, "log10_per_second": {"r²SCAN+rVV10": 9.6, "HSE06-D3(BJ)": 9.2, "rev-vdW-DF2": 9.2, "RPBE": 7.7, "ωB97M-V": 10.0}, "spread_in_decades": 0.8}, {"celsius": 250, "log10_per_second": {"r²SCAN+rVV10": 10.2, "HSE06-D3(BJ)": 9.8, "rev-vdW-DF2": 9.9, "RPBE": null, "ωB97M-V": 10.5}, "spread_in_decades": 0.7}, {"celsius": 350, "log10_per_second": {"r²SCAN+rVV10": 10.6, "HSE06-D3(BJ)": 10.3, "rev-vdW-DF2": 10.3, "RPBE": null, "ωB97M-V": 10.9}, "spread_in_decades": 0.6}]}, {"of": "Backwards from the path's end over the saddle. The molecule can desorb instead, so this doesn't rank gases by how readily they react.", "rates": [{"celsius": 150, "log10_per_second": {"r²SCAN+rVV10": 9.3, "HSE06-D3(BJ)": 9.3, "rev-vdW-DF2": 10.2, "RPBE": 10.4, "ωB97M-V": 9.4}, "spread_in_decades": 0.9}, {"celsius": 250, "log10_per_second": {"r²SCAN+rVV10": 10.0, "HSE06-D3(BJ)": 9.9, "rev-vdW-DF2": 10.7, "RPBE": 10.9, "ωB97M-V": 10.0}, "spread_in_decades": 0.8}, {"celsius": 350, "log10_per_second": {"r²SCAN+rVV10": 10.4, "HSE06-D3(BJ)": 10.4, "rev-vdW-DF2": 11.0, "RPBE": 11.2, "ωB97M-V": 10.5}, "spread_in_decades": 0.6}]}]}, "notes": ["The bond Ga155–F153 is already made at the path's start, so the reagent is chemically bound there, and any barrier to that bond's forming is unknown."], "states": {"about": "All of these are r²SCAN+rVV10's, unless a key names another method. An atom's number is its place in the cell, and a bonded neighbour is any atom within about 1.3 times the sum of the covalent radii, which at a saddle can be a mere contact. Energies count from the surface before the step, with any arriving gas far away. An imaginary wavenumber is from DFT's curvature along a direction that the optimiser's model gave, so its size is a lower limit. A slab's gap and edges are those of the whole thin slab at its k-points, surface states and underside included, so they aren't the material's own. Where a molecule has no bound empty level, its LUMO is a state of its box. The dipole is the whole cell's, and is positive where its positive end is on top. A bond is called parted once it's over a fifth longer than at first, so its atoms can still be bonded neighbours.", "in_order": [{"state": "the surface before the step", "is": "a minimum", "lengths_Å": {"F153–Al144": 1.63}, "bonded_neighbours_Å": {"Al144": "F153 1.63, F137 1.87, O130 1.75, O125 1.75", "F153": "Al144 1.63"}, "bader_charges_e": {"Al144": 2.6, "F153": -0.86}, "gap_eV": {"r²SCAN+rVV10": 6.53, "HSE06-D3(BJ)": 7.62}, "band_edges_from_the_vacuum_eV": {"r²SCAN+rVV10": {"highest_filled": -10.26, "lowest_empty": -3.73}, "HSE06-D3(BJ)": {"highest_filled": -11.18, "lowest_empty": -3.56}}, "dipole_e_Å": -0.01}, {"state": "the arriving gas", "is": "a molecule of GaCl₃", "lengths_Å": {"Ga155–Cl156": 2.1}, "bonded_neighbours_Å": {"Ga155": "Cl158 2.10, Cl157 2.10, Cl156 2.10", "Cl156": "Ga155 2.10"}, "bader_charges_e": {"Ga155": 1.61, "Cl156": -0.54}, "homo_lumo_gap_eV": {"r²SCAN+rVV10": 5.66, "HSE06-D3(BJ)": 6.6}}, {"state": "the path's start", "is": "a minimum", "energy_eV": -1.16, "lengths_Å": {"Cl156–Al144": 2.25, "Ga155–F153": 1.92, "Ga155–Cl156": 2.36, "F153–Al144": 1.8}, "bonded_neighbours_Å": {"Al144": "O125 1.76, O130 1.76, F153 1.80, F137 2.13, Cl156 2.25", "F153": "Al144 1.80, Ga155 1.92", "Ga155": "F153 1.92, Cl158 2.08, Cl157 2.08, Cl156 2.36", "Cl156": "Al144 2.25, Ga155 2.36"}, "bader_charges_e": {"Al144": 2.59, "F153": -0.84, "Ga155": 1.73, "Cl156": -0.7, "sum over the atoms from the gas": 0.01}, "gap_eV": {"r²SCAN+rVV10": 5.7, "HSE06-D3(BJ)": 6.6}, "dipole_e_Å": 0.52}, {"state": "the saddle", "is": "a saddle", "energy_eV": -0.9, "lengths_Å": {"Cl156–Al144": 2.14, "Ga155–F153": 1.84, "Ga155–Cl156": 3.02, "F153–Al144": 1.84}, "angles_deg": {"Ga155–Cl156–Al144": 78, "F153–Al144–Cl156": 88, "Cl156–Ga155–F153": 64, "Al144–F153–Ga155": 129}, "imaginary_wavenumber_per_cm": 74, "bonded_neighbours_Å": {"Al144": "O130 1.77, O125 1.77, F153 1.84, F137 2.18, Cl156 2.14", "F153": "Al144 1.84, Ga155 1.84", "Ga155": "F153 1.84, Cl157 2.07, Cl158 2.07", "Cl156": "Al144 2.14"}, "bader_charges_e": {"Al144": 2.58, "F153": -0.83, "Ga155": 1.76, "Cl156": -0.79}, "gap_eV": {"r²SCAN+rVV10": 5.66, "HSE06-D3(BJ)": 6.67}, "dipole_e_Å": 0.68}, {"state": "the path's end", "is": "a minimum", "energy_eV": -1.18, "lengths_Å": {"Cl156–Al144": 2.11, "Ga155–F153": 1.88, "Ga155–Cl156": 4.07, "F153–Al144": 1.81}, "bonded_neighbours_Å": {"Al144": "O130 1.78, O125 1.78, F153 1.81, F137 2.41, Cl156 2.11", "F153": "Al144 1.81, Ga155 1.88", "Ga155": "F153 1.88, F151 2.00, Cl158 2.07, Cl157 2.07", "Cl156": "Al144 2.11"}, "bader_charges_e": {"Al144": 2.57, "F153": -0.85, "Ga155": 1.82, "Cl156": -0.81}, "gap_eV": {"r²SCAN+rVV10": 5.4, "HSE06-D3(BJ)": 6.37}, "dipole_e_Å": 0.64, "other_bonds_since_the_reactants": "F151–Ga155 formed, and F137–Al144 parted"}, {"state": "the surface after the step", "is": "a minimum", "lengths_Å": {"Cl156–Al144": 2.06}, "bonded_neighbours_Å": {"Al144": "O130 1.75, O125 1.76, F137 1.88, Cl156 2.06", "Cl156": "Al144 2.06"}, "bader_charges_e": {"Al144": 2.56, "Cl156": -0.81}, "gap_eV": {"r²SCAN+rVV10": 5.87, "HSE06-D3(BJ)": 6.73}, "band_edges_from_the_vacuum_eV": {"r²SCAN+rVV10": {"highest_filled": -9.49, "lowest_empty": -3.61}, "HSE06-D3(BJ)": {"highest_filled": -10.17, "lowest_empty": -3.44}}, "dipole_e_Å": 0.08}, {"state": "the leaving gas", "is": "a molecule of GaCl₂F", "lengths_Å": {"Ga155–F153": 1.73}, "bonded_neighbours_Å": {"F153": "Ga155 1.73", "Ga155": "F153 1.73, Cl158 2.09, Cl157 2.09"}, "bader_charges_e": {"F153": -0.7, "Ga155": 1.76}, "homo_lumo_gap_eV": {"r²SCAN+rVV10": 5.87, "HSE06-D3(BJ)": 6.82}}]}, "structures": {"about": "Positions in Å of the reacting groups and the atoms that hold them, with the vacuum along +z. The minima and saddles are r²SCAN+rVV10's. The slab is periodic in its plane, so two bonded atoms may be printed a cell apart.", "the path's start": "O125 6.87 0.43 14.75; O130 4.06 -0.02 14.76; F137 5.07 2.57 14.71; Al144 5.39 0.70 15.66; F151 6.24 -3.51 17.12; F153 5.57 -0.61 16.88; Ga155 5.52 0.06 18.68; Cl156 5.21 2.05 17.44; Cl157 7.47 0.04 19.42; Cl158 3.71 -0.52 19.53", "the saddle": "O125 6.86 0.41 14.75; O130 4.06 -0.02 14.74; F137 5.07 2.59 14.73; Al144 5.39 0.66 15.69; F151 6.20 -3.36 17.11; F153 5.51 -0.89 16.67; Ga155 5.74 -1.12 18.48; Cl156 5.31 1.72 17.55; Cl157 7.70 -0.94 19.09; Cl158 3.96 -1.62 19.41", "the path's end": "O125 6.85 0.39 14.78; O130 4.08 -0.05 14.78; F137 5.08 2.66 14.65; Al144 5.40 0.57 15.80; F151 6.22 -3.45 17.09; F153 5.56 -0.90 16.86; Ga155 5.89 -1.96 18.38; Cl156 5.20 1.93 17.39; Cl157 7.79 -1.52 19.09; Cl158 4.09 -2.46 19.27"}, "run_times": ["search for a molecule's low forms with the learned potential OrbMol-v2, 2 runs (4 atoms): 10 to 20 s each on 8 vCPUs (AMD EPYC, Intel Xeon).", "search for the step's paths with the learned potential PET-MAD and D3(BJ) (158 atoms): 6,151 s on 16 vCPUs (Intel Xeon).", "r²SCAN+rVV10 relaxation, with the learned potential PET-MAD choosing the steps, 15 runs (154 to 158 atoms): 73 to 520 s each on 16 vCPUs (AMD EPYC, AMD EPYC 9755, Intel Xeon, Intel Xeon 6975P-C, Intel Xeon Platinum 8488C).", "r²SCAN+rVV10 single point, with a search for lower electronic states, 20 runs (154 to 158 atoms): 65 to 186 s each on 16 vCPUs (AMD EPYC, AMD EPYC 9755, Intel Xeon, Intel Xeon 6975P-C).", "r²SCAN+rVV10 relaxation of a molecule in the DFT code, with the learned potential PET-MAD choosing the steps, 3 runs (4 atoms): 27 to 40 s each on 8 vCPUs (AMD EPYC, Intel Xeon).", "r²SCAN+rVV10 single point of a molecule in the DFT code, with a search for lower electronic states, 5 runs (4 atoms): 25 to 58 s each on 8 vCPUs (AMD EPYC, Intel Xeon).", "r²SCAN+rVV10 search for saddles and their ends in the DFT code, with the learned potential PET-MAD choosing the steps (158 atoms): 1,431 s on 16 vCPUs (AMD EPYC).", "rev-vdW-DF2 single point of a molecule in the DFT code, with a search for lower electronic states, 4 runs (4 atoms): 19 to 26 s each on 8 vCPUs (AMD EPYC, AMD EPYC 9755, Intel Xeon).", "RPBE single point of a molecule in the DFT code, with a search for lower electronic states, 4 runs (4 atoms): 10 to 14 s each on 8 vCPUs (AMD EPYC, AMD EPYC 9755, Intel Xeon).", "HSE06-D3(BJ) single point of a molecule in the DFT code, with a search for lower electronic states, 4 runs (4 atoms): 27 to 36 s each on 8 vCPUs (AMD EPYC, AMD EPYC 9755).", "ωB97M-V single point of a molecule in the DFT code, with a search for lower electronic states, 4 runs (4 atoms): 53 to 82 s each on 8 vCPUs (AMD EPYC, AMD EPYC 9755, Intel Xeon).", "rev-vdW-DF2 single point, with a search for lower electronic states, 3 runs (154 to 158 atoms): 49 to 122 s each on 16 vCPUs (AMD EPYC, Intel Xeon).", "RPBE single point, with a search for lower electronic states, 3 runs (154 to 158 atoms): 32 to 56 s each on 16 vCPUs (AMD EPYC, Intel Xeon).", "HSE06-D3(BJ) single point, with a search for lower electronic states, 2 runs (154 atoms): 13 to 18 s each on one H200.", "ωB97M-V single point, with a search for lower electronic states, 2 runs (154 atoms): 26 to 31 s each on one H200.", "rev-vdW-DF2 single points on 4 structures in the DFT code, with a search for lower electronic states, 2 runs (158 atoms): 311 to 363 s each on 16 vCPUs (AMD EPYC 9755, Intel Xeon 6975P-C).", "RPBE single points on 4 structures in the DFT code, with a search for lower electronic states, 2 runs (158 atoms): 182 to 211 s each on 16 vCPUs (Intel Xeon 6975P-C).", "HSE06-D3(BJ) single points on 4 structures in the DFT code, with a search for lower electronic states, 2 runs (158 atoms): 62 to 89 s each on one H100.", "ωB97M-V single points on 4 structures in the DFT code, with a search for lower electronic states, 2 runs (158 atoms): 111 to 116 s each on one H100.", "r²SCAN+rVV10 force constants by finite differences in the DFT code, 9 runs (154 to 158 atoms): 497 to 1,210 s each on 16 vCPUs (AMD EPYC 9755, Intel Xeon, Intel Xeon 6975P-C, Intel Xeon Platinum 8488C).", "r²SCAN+rVV10 force constants by finite differences in the DFT code, 2 runs (4 atoms): 115 to 127 s each on 8 vCPUs (AMD EPYC, AMD EPYC 9755).", "search for bound states with the learned potential PET-MAD and D3(BJ), 2 runs (158 atoms): 273 to 405 s each on 16 vCPUs (AMD EPYC, Intel Xeon).", "HSE06-D3(BJ) single point, with a search for lower electronic states (158 atoms): 17 s on one H100.", "ωB97M-V single point, with a search for lower electronic states (158 atoms): 30 s on one H100.", "r²SCAN+rVV10 search for a saddle and its ends in the DFT code, with the learned potential PET-MAD choosing the steps (158 atoms): 654 s on 16 vCPUs (Intel Xeon).", "search for low forms with the learned potential PET-MAD and D3(BJ) (154 atoms): 2,393 s on 16 vCPUs (AMD EPYC).", "r²SCAN+rVV10 relaxation of a molecule in the DFT code, with the learned potential OrbMol-v2 choosing the steps, 2 runs (4 atoms): 14 to 19 s each on 16 vCPUs (AMD EPYC)."]}